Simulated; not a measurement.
{"material": "amorphous Al₆₂Si₃₈ oxide", "nominal_atomic_percent": {"Al": 23.05, "O": 62.83, "Si": 14.13}, "how_its_cells_were_made": "The learned potential PET-MAD-S 1.6 cooled 6 melts of about 100 atoms (starting temperature 3500 to 4000 K) at 78 to 89 K/ps, with its pressure corrected to DFT's, to 45% of their starting temperature, and then to 300 K in a few ps. VASP, in r²SCAN+rVV10 without spin, then relaxed each glass's atoms and volume at 0 K. Springs kept the hot anions from pairing. So fast a quench leaves more disorder than a real glass has, and the composition may really crystallise or unmix.", "cell": "Number 4 of 6. One cell's values scatter about the glass's.", "atoms_in_the_cell": {"Al": 24, "O": 64, "Si": 14}, "structure": {"method": "A learned potential's quench, last relaxed in r²SCAN+rVV10 by our DFT code.", "cubic_cell_side_angstrom": 10.628, "positions_angstrom": {"Al": [[3.38, 1.43, 0.25], [0.07, 7.68, 5.1], [9.7, 3.9, 1.4], [3.51, 3.67, 5.29], [9.54, 9.48, 2.9], [7.09, 2.11, 1.47], [4.66, 5.28, 8.06], [9.39, 4.68, 5.09], [1.64, 1.09, 5.51], [6.68, 3.48, 4.23], [4.07, 4.64, 0.08], [0.6, 0.65, 0.55], [8.32, 6.27, 3.2], [4.55, 3.68, 2.57], [9.74, 6.95, 1.11], [7.83, 3.98, 7.8], [7.75, 6.49, 9.6], [1.66, 9.48, 9.52], [6.26, 10.49, 0.08], [3.03, 2.65, 7.82], [1.45, 10.12, 3.35], [2.79, 7.16, 8.8], [2.73, 9.02, 6.4], [5.78, 7.75, 4.29]], "O": [[6.64, 1.43, 4.54], [9.01, 7.87, 2.39], [5.62, 0.87, 6.81], [4.75, 5.33, 1.61], [2.37, 4.54, 0.25], [4.71, 8.02, 1.53], [2.84, 2.17, 6.09], [0.05, 9.58, 10.29], [4.17, 2.91, 0.94], [0.07, 10.49, 2.04], [7.1, 7.06, 5.28], [6.26, 3.19, 2.52], [8.08, 4.88, 9.25], [8.63, 5.25, 6.61], [1.8, 7.57, 5.65], [5.29, 4.09, 9.5], [5.91, 9.97, 9.03], [9.06, 7.59, 10.2], [8.96, 9.64, 8.43], [1.33, 6.22, 9.02], [10.32, 1.66, 10.09], [9.55, 8.31, 6.24], [2.97, 3.19, 3.37], [2.82, 8.43, 10.38], [1.26, 1.33, 3.81], [9.56, 2.99, 7.97], [8.0, 4.66, 3.98], [9.9, 6.24, 4.4], [4.37, 9.24, 6.92], [2.26, 10.14, 5.15], [0.39, 1.02, 6.69], [7.96, 9.89, 0.25], [2.09, 0.42, 10.07], [3.99, 3.94, 7.16], [10.04, 3.12, 5.43], [0.4, 3.61, 2.52], [7.02, 9.42, 6.66], [10.54, 4.23, 10.3], [4.12, 1.87, 9.07], [7.76, 7.36, 7.9], [8.34, 10.25, 3.8], [6.24, 5.43, 7.33], [7.12, 3.27, 5.99], [4.99, 4.02, 4.4], [4.22, 7.12, 4.71], [8.43, 1.13, 6.49], [6.83, 2.53, 8.18], [6.54, 6.81, 2.86], [2.01, 8.72, 8.01], [0.25, 8.95, 3.94], [3.57, 6.57, 7.19], [4.04, 6.1, 9.53], [6.54, 6.76, 0.16], [2.64, 9.52, 2.23], [2.46, 5.06, 5.21], [1.89, 1.73, 1.38], [1.51, 2.99, 8.56], [8.93, 5.48, 1.65], [6.57, 0.5, 2.05], [5.82, 9.45, 3.99], [8.69, 2.56, 1.4], [0.72, 6.47, 0.92], [4.43, 10.48, 0.59], [6.34, 1.69, 10.51]], "Si": [[5.66, 6.71, 1.47], [5.66, 2.52, 9.28], [6.91, 1.67, 6.24], [9.11, 9.26, 9.98], [9.78, 2.02, 6.58], [1.59, 2.58, 2.75], [0.05, 2.93, 9.23], [3.06, 6.47, 5.61], [5.67, 9.99, 7.44], [3.61, 9.09, 1.05], [8.4, 8.8, 7.2], [6.81, 0.02, 3.6], [7.39, 6.31, 6.65], [1.16, 5.43, 10.4]]}}, "density": {"method": "The volume that VASP's r²SCAN+rVV10 gave after the learned potential's quench.", "known_error": "It was 4% from the measured density (root mean square) in 45 oxide glasses and dense films.", "g_per_cm3": 2.86}, "thermal_conductivity": {"method": "Calculated by the harmonic theory of Allen and Feldman, in r²SCAN+rVV10 without spin, by our plane-wave PAW DFT code. That relaxed the cell's atoms again at its volume, to 0.003 eV/Å, and found its force constants by perturbation theory, at 500 eV and Γ. They were interpolated to 4×4×4 wavevectors, with the long-ranged forces of the Born charges. A mode's diffusivity sums its couplings to the others by the heat flux, and we gave that sum's delta function a Gaussian's standard deviation of 1.5 meV, which is four spacings of the lower half of the modes. The modes have Bose–Einstein statistics, and the structure is frozen at every temperature. Anharmonicity, the long free paths of sound waves, any electrons' heat and a film's interfaces are left out.", "known_error": "It usually reads low, and it failed its check on films. For about 55 bulk oxide glasses at room temperature, it gave a median 0.8 of the measured value, and 0.65 to 1.1 for eight in ten. About a quarter of those were measured as diffusivities, which we multiplied by our own heat capacities. For 19 oxide and nitride films the median was 0.8 too, but that range was 0.5 to 1.6, and it predicted the changes between one laboratory's films no better than assuming none. In–Zn and In–Ga–Zn oxides read 0.45 to 0.75, and no oxide of Hf or Zr could be checked. Other temperatures are nearly unchecked, and the cold values can be much lower still, as Si₃N₄'s was at 100 K.", "at_300_k_w_per_m_k": 1.21, "along_x_y_and_z_at_300_k_w_per_m_k": [1.19, 1.13, 1.32], "by_temperature_w_per_m_k": {"100 K": 0.494, "150 K": 0.759, "200 K": 0.957, "250 K": 1.1, "300 K": 1.21, "400 K": 1.35, "500 K": 1.44, "600 K": 1.49}}, "dielectric_response": {"method": "Perturbation theory in r²SCAN+rVV10 by our DFT code, on a shifted 2×2×2 mesh, with the ions' part from the harmonic modes at Γ. One soft mode can dominate that part in a cell.", "known_error": "These weren't themselves checked against measurements. In 356 oxide cells both constants were a median 2% above those of a method in VASP, whose static constant erred by about 25% against measured oxides. That one was 1.6 to 1.8 times too high for five of nine films with much La or Zr, and only 0.4 to 0.6 of the four highest measured constants, those of Nb₂O₅, SrTa₂O₆, LaLuO₃ and a bismuth borate.", "electronic_dielectric_constant": 2.59, "static_dielectric_constant": 6.63, "mean_born_charges_e": {"Al": 2.77, "O": -1.74, "Si": 3.22}}, "run_times": ["r²SCAN+rVV10 relaxation, perturbation theory with a field and Allen–Feldman sums in our DFT code (102 atoms): 412 s on 16 vCPUs (AMD EPYC)."]}